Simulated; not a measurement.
{"formula": "RbAgAl2Cl8", "space_group": "P-3", "property": "refractive index and optical absorption", "method": {"name": "r²SCAN+rVV10 by independent particles, moved to HSE06's gap, without excitons, local fields, phonons or spin–orbit coupling", "program": "dft", "known_error": "In our tests on 54 crystals with direct gaps over 1.2 eV, it missed the refractive index measured below the gap by 3% on average, while Abbe numbers were about a quarter too high, and absorption near the edge was often only half the measured."}, "notes": ["The onsets rest on HSE06's gap, which is too narrow in such halides, and leave out excitons, which lower a real edge and so take back part of that error. In our tests on five, that gap lay from 1.5 eV under the measured edge of absorption to 0.3 above it.", "The remaining notes are on the crystal's structure and ground state.", "r²SCAN+rVV10 puts Cu's and Ag's filled d levels too high, so such a compound's gap is typically 1 to 2 eV too narrow, and can close."], "caution": "Some of these results are doubtful; see the notes after them.", "values": {"refractive_index_at_long_wavelengths": 1.68, "electronic_permittivity": 2.84, "refractive_index_at_589_nm": 1.7, "birefringence_at_long_wavelengths": 0.001, "birefringence_at_589_nm": 0.001, "abbe_number": 50, "onset_of_direct_absorption_at_1_per_μm_eV": 6.83, "onset_above_band_gap_eV": 1.49, "onset_of_direct_absorption_at_10_per_μm_eV": 7.11, "direct_absorption_at_589_nm_per_μm": 0, "efficiency_of_an_ideal_solar_cell_0.5_μm_thick_by_direct_absorption_percent": 0.0}, "structure": {"cell": {"a": 6.304, "c": 9.164}, "sites": [["Rb", "1a", 0, 0, 0], ["Ag", "1b", 0, 0, 0.5], ["Al", "2d", "1/3", "2/3", 0.2473], ["Cl", "2d", "1/3", "2/3", 0.0133], ["Cl", "6g", 0.0057, 0.3451, 0.3184]], "relaxed_in": "r²SCAN+rVV10", "starting_structure": "a calculated one from the Alexandria database"}, "ground_state": {"method": "r²SCAN+rVV10", "program": "dft", "energy_above_hull_meV_per_atom": 0, "magnetic_order": "none"}, "notes_on_the_results": {"notes": ["Every transition is moved up by 1.04 eV, which makes the least direct gap 5.45 eV, as in HSE06. The band gap in HSE06 is 5.34 eV, and without phonons nothing is absorbed between the two.", "The transition across r²SCAN+rVV10's least direct gap, at Γ, is forbidden or nearly so: its Kane energy 2|p|²/m is under 0.01 eV. The first transition at that point whose mean Kane energy is 1 eV or more lies 1.40 eV higher.", "Direct absorption that is under 1 per μm, but can still matter in a thick piece, begins at the least direct gap of 5.45 eV.", "Some polarisation reaches 1 per μm at 6.20 eV, but from 6.34 to 6.80 eV none does, and only at 6.91 eV do they all. By axis, it is first reached at 6.20 eV across c and 6.91 eV along c. In between, the strongest absorption falls back to 0.02 per μm, at 6.52 eV.", "Up to 12 eV, the mean ε₂, smoothed by 0.1 eV, has peaks of 2.4 at 7.7 eV, 4.2 at 9.6 eV and 4.7 at 11.4 eV.", "A weaker band lies below the main absorption, and the onset at 1 per μm may be either's."]}, "run_times": {"this_property": ["HSE06 single point with band energies (12 atoms, 18 k-points, bands at 2 k-points): 14 s on 16 vCPUs (Intel Xeon).", "r²SCAN+rVV10 single point with independent-particle optics (12 atoms, 75 k-points, 103 bands, k·p interpolation between the k-points): 41 s on 4 vCPUs (Intel Xeon).", "r²SCAN+rVV10 single point with independent-particle optics (12 atoms, 75 k-points, 1 k-point for the optics, 29 empty bands): 20 s on 4 vCPUs (Intel Xeon).", "Together these used 7.8 vCPU-minutes."]}}